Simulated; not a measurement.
{"property": "capture of carriers at a defect's level", "host": "α-Al₂O₃", "formula": "Al2O3", "space_group": "R-3c", "defect": "N on a site of O next to Y on a site of Al", "symbol": "N_O–Y_Al", "level": "(+3/+2)", "series": ["Capture at the levels of N_O–Y_Al in α-Al₂O₃", "Capture at the (+3/+2) level of N_O in α-Al₂O₃, alone and with a neighbouring defect", "Capture at the (+3/+2) level of Y_Al in α-Al₂O₃, alone and with a neighbouring defect"], "method": "Every value is calculated by DFT, and not measured, in our plane-wave PAW DFT code. Each is under its method's name: the screened hybrid HSE06; DD-r²SCAN, which is r²SCAN with a share of 1/ε∞ = 0.322 of unscreened exact exchange; the middle-range hybrid HISS; or plain r²SCAN, whose gap is too narrow. The cell has 190 sites, on r²SCAN's lattice, with one mean-value k-point and smooth cutoffs centred on 510 eV (HSE06 and HISS) and 540 eV (DD-r²SCAN and r²SCAN). Each charge's start came from a search of many sites, shapes and spins in r²SCAN and HSE06, on an earlier build. HSE06 relaxed those starts. To find two states that a downhill path joins, one charge's structure is then given the other charge and relaxed. Each method relaxed both states at those spins, and followed each along the line through the minima, with closed shells kept unpolarised. Lower electronic states were searched for at both minima's structures, and not at the other points. The points take a looser SCF tolerance than the default, which moved a test's energy by under 0.2 meV. Where the carrier leaves its orbital on the defect, the difference of the two curves is extended as a straight line. Levels have Kumagai and Oba's correction (Phys. Rev. B 89, 195205), and count from that method's own band edges. The ions beyond the cell are added, as a second vibration that a point charge displaces, to the relaxation energies, Huang–Rhys factors, light, barriers and cross-sections. Cross-sections follow Alkauskas, Yan and Van de Walle (Phys. Rev. B 90, 075202), on each method's anharmonic curves. All take HSE06's electron–phonon coupling with the bands within 26 meV of the edge, uncorrected for the cell's charge, and a point charge's Sommerfeld factor at HSE06's harmonic mean mass. That analysis is by our own code. There is no spin–orbit coupling, dispersion term, vibrational entropy or narrowing of the gap by vibrations.", "lab_check": {"result": "This kind missed most of the marks that were set before it was compared with measurements. Only its levels passed. The figures are HSE06's, mostly for Si, Ge and GaN, and no gate oxide or silicon nitride was checked.", "levels": "Passed in HSE06 and DD-r²SCAN, and missed in the other two. 55 of 57 were found, and missed by 0.13 eV on average (10% of the gap), and by up to 0.67. DD-r²SCAN's missed by 0.13, HISS's by 0.18 and r²SCAN's by 0.28. Differences within a host missed by 0.14 eV, which is 90% of their mean size, though those over 0.2 eV had the right sign in 93% of pairs. The only three in oxides (Ga₂O₃ and ZnO) were all about 0.4 eV too shallow (34 to 71% of their depth). HSE06's gaps of GaN and AlN are 8% too narrow, and the other hybrids' 5 to 16% too wide. Oxides' gaps may be further off.", "relaxation_energies": "Missed. 20 were too large by 0.17 eV on average (53% of the measured mean), as an offset and not a factor, and the other hybrids' were larger still. In GaN about 0.07 eV of that comes from how the measured ones are defined. Changes within a host were good to 28%, and those over 0.1 eV had the right sign in 96% of pairs. Ten phonon energies were 37% too low, largely as they leave out the ions beyond the cell.", "light": "Missed. All 16 energies were too low, by 0.45 eV on average (17%; DD-r²SCAN's missed by 12% and HISS's by 11%) and by up to 1.3 in ZnO, though changes over 0.2 eV within a host all had the right sign. Ten widths in GaN were within 11% on average, but their order was unreliable.", "cross_sections": "Missed badly. 30 of 44 got a value. The 16 that release under three times their relaxation energy were off by a median factor of 10, and by up to 10⁵. The other 14 were off by a median factor of about 6,000, and by up to 10¹⁰ or more, nearly all too low, as were all 7 at attractive centres.", "barriers": "Missed. The cross-sections' own had a value for only 11, which missed by 0.02 eV on average, or as much as their size. Of the 16 classical barriers on the curves, 8 were under 0.1 eV, and the rest were 0.12 to 2.3 eV. So a high barrier or a small cross-section here doesn't show that the real capture is slow."}, "known_error": "A random sample, of 69 levels of 25 defects, was repeated in HSE06 in a cell about twice as large, at one k-point. In gaps over 2 eV the levels moved by 0.3% of the gap on average, the relaxation energies by 1.5% of their mean and the barriers by 5% of theirs. In narrower gaps those were 1.3%, 7% and 27%, the last mostly in a few cases. Cross-sections typically moved under twofold, but at worst by over 10⁵ (in Ge). By the later, fuller set of those repeats, about one in nine distances between the minima, and one in seven Huang–Rhys factors, moved by 10% or more. Searching 26 crossings in all coordinates changed their barriers by about 20% of their mean, and lowered 5 by over 0.1 eV. In a small cell, VASP's HSE06 repeated 172 sums of the two relaxation energies to 0.3% of their mean in the wider gaps, and to 0.5% in the narrower. In one more it ended in another electronic state, and was 55% higher. A barrier that rests on an extended curve is rough. Searching 61 defects again, with three times the random moves, found a lower state at 7 of their 183 stable charges (4%).", "definitions": "Q is the mass-weighted distance along the straight line from the higher charge's minimum (x = 0) to the lower's (x = 1). A charge's relaxation energy is its energy at the other's structure above its own minimum. Its phonon energy is from the cell's curvature along Q about that minimum, and its Huang–Rhys factor counts the phonons in its relaxation. A barrier on the curves is the least classical energy at which the two states meet, with the carrier at its band's edge. Tunnelling or a crossing off the line can make a real activation energy far lower, and a repulsive centre's field adds to it. Marcus's is (released − λ)²/4λ, for the mean relaxation energy λ, where the two are within twofold. A capture is inverted if it releases more than the final charge's relaxation energy. Light's energies are vertical ones, between the level and that band's edge. They're given where they lie in the gap and both charges keep the carrier on the defect, and don't show that it glows. A width is at half height, for a Gaussian. It takes one vibration along the line for all those in the cell, and so is narrower than they would give wherever soft and stiff ones both take part. A cross-section is for direct capture by many phonons alone, into one final structure, and is the coefficient over √(3kT/m), with the density-of-states mass. It leaves out capture through excited or hydrogen-like states, other vibrations, Auger capture and light, so a real one can be far larger. The carrier is taken to be in its band, though many oxides trap holes by themselves. A host's atom between the sites, with an empty site beside it, has sometimes just swung aside by about 1 Å, with its bonds whole. A small v is a vacancy.", "notes_with_values_in_HSE06_unless_they_name_another_method": ["Some of these results are doubtful; see the notes after them."], "band_gap_eV": {"HSE06": 8.11, "DD-r²SCAN": 10.15, "HISS": 9.45, "r²SCAN": 7.15}, "level_above_valence_band_eV": {"HSE06": 1.16, "DD-r²SCAN": 1.94, "HISS": 1.67, "r²SCAN": 0.16}, "distance_between_the_minima_u½Å": {"HSE06": 4.26, "DD-r²SCAN": 4.29, "HISS": 4.34, "r²SCAN": 4.11}, "longest_move_of_an_atom_Å": {"HSE06": 0.62, "DD-r²SCAN": 0.62, "HISS": 0.62, "r²SCAN": 0.61}, "part_of_each_relaxation_energy_from_ions_beyond_the_cell_eV": 0.39, "states": [{"charge": 3, "net_spin_μB": 0, "structure_in_HSE06": "One Y lies 0.57 Å from a 6-fold site of Al, with 9 O at 2.00 to 2.99 Å and 1 N at 2.23 Å. One N lies between the sites, with 2 O at 1.43 to 1.46 Å, 2 Al at 2.12 to 2.23 Å and 1 Y at 2.23 Å. A 4-fold site of O is empty, 1.70 Å from the Y and 1.23 Å from the N. Those two atoms are 2.23 Å apart. Of the host's other atoms, these have drawn apart: O–Al from 1.97 to 2.58 Å.", "relaxation_is_a_rough_one_from_an_extended_curve_in": "r²SCAN", "relaxation_energy_eV": {"HSE06": 2.5, "DD-r²SCAN": 2.89, "HISS": 3.01, "r²SCAN": 1.71}, "phonon_energy_meV": {"HSE06": 82, "DD-r²SCAN": 85, "HISS": 89, "r²SCAN": 72}, "Huang_Rhys_factor": {"HSE06": 29.0, "DD-r²SCAN": 33.0, "HISS": 33.0, "r²SCAN": 22.0}}, {"charge": 2, "net_spin_μB": 1, "structure_in_HSE06": "One Y lies 0.38 Å from a 6-fold site of Al, with 7 O at 2.04 to 2.96 Å and 1 N at 2.22 Å. One N lies 0.85 Å from a 4-fold site of O, with 1 O at 1.40 Å, 2 Al at 1.98 to 2.00 Å and 1 Y at 2.22 Å. Those two atoms are 2.22 Å apart. Of the host's other atoms, these have drawn apart: O–Al from 1.97 to 2.67 Å.", "relaxation_energy_eV": {"HSE06": 4.96, "DD-r²SCAN": 5.46, "HISS": 5.5, "r²SCAN": 4.78}, "phonon_energy_meV": {"HSE06": 41, "DD-r²SCAN": 43, "HISS": 43, "r²SCAN": 40}, "Huang_Rhys_factor": {"HSE06": 120.0, "DD-r²SCAN": 120.0, "HISS": 120.0, "r²SCAN": 110.0}}], "electron_capture": {"reaction": "N_O–Y_Al(+3) + e⁻ → N_O–Y_Al(+2)", "centre": "attractive", "energy_released_eV": {"HSE06": 6.95, "DD-r²SCAN": 8.21, "HISS": 7.77, "r²SCAN": 6.99}, "barrier_rests_on_an_extended_curve_in": "HSE06, DD-r²SCAN, HISS and r²SCAN", "barrier_on_the_curves_eV": {"HSE06": "0.3 to 1.0, by where the extension begins", "DD-r²SCAN": "0.5 to 1.8, by where the extension begins", "HISS": "0.3 to 1.2, by where the extension begins", "r²SCAN": "0.4 to 1.3, by where the extension begins"}, "Marcus's_barrier_eV": {"HSE06": 0.69, "DD-r²SCAN": 0.97, "HISS": 0.73}, "emitted_light_eV": {"HSE06": 1.99, "DD-r²SCAN": 2.74, "HISS": 2.27, "r²SCAN": 2.21}, "no_cross_section": "The curves give none."}, "hole_capture": {"reaction": "N_O–Y_Al(+2) + h⁺ → N_O–Y_Al(+3)", "centre": "repulsive", "energy_released_eV": {"HSE06": 1.16, "DD-r²SCAN": 1.94, "HISS": 1.67, "r²SCAN": 0.16}, "Marcus's_barrier_eV": {"HSE06": 0.44, "DD-r²SCAN": 0.3, "HISS": 0.39}, "absorbed_light_that_frees_the_carrier_eV": {"HSE06": 6.13, "DD-r²SCAN": 7.41, "HISS": 7.18, "r²SCAN": 4.94}, "doubts_on_the_cross_section": "The coupling was taken at a minimum beyond the stretch over which the curves follow one orbital, so it may be another orbital's. A point charge overstates the repulsion of so heavy or weakly screened a carrier.", "direct_multiphonon_cross_section_at_300_K_cm²": {"HSE06": "under 1e-24", "DD-r²SCAN": 1.2e-23, "HISS": "under 1e-24", "r²SCAN": "under 1e-24"}, "in_HSE06": {"coupling_eV_per_u½Å": 0.012, "coupling_taken_at": "N_O–Y_Al(+3)", "Sommerfeld_factor_at_300_K": 5.9e-06}}, "agreement_between_methods": {"the_level_lies": {"in the gap's lower half": "HSE06, DD-r²SCAN, HISS and r²SCAN"}, "the_electron's_capture_is": {"inverted": "HSE06, DD-r²SCAN, HISS and r²SCAN"}, "the_hole's_capture_is": {"not inverted": "HSE06, DD-r²SCAN, HISS and r²SCAN"}, "range_of_λ_among_the_hybrids_as_percent_of_its_mean": 13}, "atoms_in_HSE06": {"orbital_that_takes_the_carrier": "By Löwdin's projections at x = 0.5 and one k-point, which can make like atoms differ, it has 52% on N1 (mostly p) and 27% on O2 (mostly p), and 1% on the half of the atoms that is furthest from the defect.", "bonds_and_near_distances_that_change_most_Å_from_+3_to_+2": ["O2–N1 1.461 → 2.541", "O2–Al5 2.373 → 1.976", "O2–Al4 2.121 → 1.861", "Al2–N1 2.229 → 1.980", "O8–Y1 2.795 → 3.022", "O7–Y1 2.634 → 2.856"], "columns": "atom | place at x = 0, in Å from the defect's middle | move to x = 1, in Å | moments at x = 0 and 1, in μB | Bader charges likewise", "nearest_atoms": ["Y1 | 0.80 -0.96 0.13 | -0.08 0.00 -0.18 | 0.00 0.04 | 2.18 2.20", "N1 | -0.79 0.46 -0.55 | 0.24 0.40 0.41 | 0.00 0.63 | -0.41 -0.75", "O1 | -0.92 1.56 -1.44 | 0.01 -0.01 0.15 | 0.00 0.09 | -1.11 -1.06", "O2 | -0.89 -0.68 -1.46 | 0.09 -0.38 -0.34 | 0.00 0.04 | -1.06 -1.65", "O3 | 2.78 -1.09 0.42 | -0.07 -0.01 0.01 | 0.00 0.01 | -1.62 -1.64", "O4 | -0.40 -2.61 0.44 | 0.02 -0.02 -0.01 | 0.00 0.00 | -1.64 -1.64", "Al1 | -1.92 0.36 1.24 | 0.04 0.04 0.04 | 0.00 0.01 | 2.58 2.58", "Al2 | 0.91 1.83 -0.99 | 0.05 0.01 0.04 | 0.00 0.01 | 2.58 2.58", "Al3 | 0.74 1.90 1.85 | -0.01 0.02 -0.02 | 0.00 0.01 | 2.57 2.58", "O5 | 1.45 -2.22 -1.75 | 0.05 -0.05 -0.03 | 0.00 0.00 | -1.67 -1.66", "O6 | 0.01 2.92 0.41 | 0.01 0.12 0.03 | 0.00 0.07 | -1.71 -1.68", "O7 | 1.50 0.32 2.33 | 0.01 0.03 0.03 | 0.00 0.00 | -1.70 -1.71", "O8 | 1.43 -2.40 2.44 | 0.00 -0.03 0.05 | 0.00 0.00 | -1.71 -1.72", "Al4 | -1.81 -2.48 -0.81 | 0.08 0.05 -0.14 | 0.00 0.00 | 2.59 2.59", "Al5 | 0.84 -0.94 -3.06 | -0.10 -0.05 0.03 | 0.00 0.00 | 2.58 2.59"]}, "curves_in_HSE06": {"columns": "x | Q in u½Å | the cell's energy in eV above its own minimum, of N_O–Y_Al(+3) | of N_O–Y_Al(+2). Brackets mark a point that the curve leaves out, as one charge's electrons are changing their state there or before it, and a dash one that wasn't obtained.", "points": ["-0.32 | -1.36 | 2.676 | –", "-0.26 | -1.09 | 1.456 | (6.445)", "-0.18 | -0.78 | 0.624 | (5.577)", "-0.14 | -0.59 | 0.322 | (5.241)", "0.00 | 0.00 | 0.000 | (4.570)", "0.17 | 0.71 | 0.239 | 3.068", "0.33 | 1.42 | 0.695 | 1.723", "0.50 | 2.13 | 1.162 | 0.883", "0.67 | 2.84 | 1.558 | 0.378", "0.83 | 3.55 | 1.863 | 0.096", "1.00 | 4.26 | 2.109 | 0.000", "1.20 | 5.13 | 2.430 | 0.154", "1.40 | 5.96 | 2.912 | 0.614", "1.59 | 6.79 | 3.687 | 1.412", "1.79 | 7.64 | (4.837) | 2.615"]}, "host_crystal": {"primitive_cell_Å": ["-4.7596 0.0000 0.0000", "2.3798 -4.1219 0.0000", "-2.3798 1.3740 4.3321"], "supercell_matrix": [[-2, -3, -1], [0, 2, -1], [3, 0, -1]], "nearest_image_Å": 12.7, "means_over_directions_in_r²SCAN": {"optical_permittivity": 3.1, "static_permittivity": 10.1, "mean_longitudinal_optical_phonon_meV": 108}, "masses_of_one_band_and_valley_in_HSE06": {"electron": {"density_of_states": 0.38, "harmonic_mean": 0.38}, "hole": {"density_of_states": 2.1, "harmonic_mean": 0.9}}}, "notes_on_the_results": {"notes_with_values_in_HSE06_unless_they_name_another_method": ["In N_O–Y_Al(+3), N has left its site.", "The search for starts, in HSE06 or r²SCAN, met a state well under its own lowest N_O–Y_Al(+3), at this charge or another, in which the host had rearranged further or another defect had formed. That state wasn't taken as a start.", "At the other charge's structure N_O–Y_Al(+3) has a lower electronic state than the one whose values are given: by 0.29 eV in HSE06 (net spin 2 μB), 0.49 eV in DD-r²SCAN (net spin 2 μB) and 0.39 eV in HISS (net spin 2 μB).", "N_O–Y_Al(+2) is never the lowest charge (a negative U), by at least 0.04 eV: +3 and +1 are equal at 1.13 eV from the valence band's edge.", "In HSE06, DD-r²SCAN, HISS and r²SCAN the carrier changes its orbital on the defect between the minima. The curves keep to one orbital, so barriers beyond that change are less sure.", "In HSE06, DD-r²SCAN, HISS and r²SCAN an atom moves by over 0.6 Å, so one straight vibration describes the change only roughly."]}, "run_times": ["HSE06 relaxation and search for lower electronic states in our DFT code, 3 runs (190 atoms): 21 to 28 s each on one H100.", "HSE06 in our DFT code: both charges' relaxations, the points of both curves, and the searches for lower electronic states (190 atoms): 192 s on one H100.", "HSE06 relaxation of the perfect supercell, and band edges in the primitive cell, in our DFT code (190 atoms): 22 s on one H200.", "HSE06 electron–phonon couplings with the band edges in our DFT code (190 atoms): 57 s on one H100.", "DD-r²SCAN in our DFT code: both charges' relaxations, the points of both curves, and the searches for lower electronic states (190 atoms): 312 s on one H100.", "DD-r²SCAN relaxation of the perfect supercell, and band edges in the primitive cell, in our DFT code (190 atoms): 14 s on one H200.", "HISS in our DFT code: both charges' relaxations, the points of both curves, and the searches for lower electronic states (190 atoms): 436 s on one H100.", "HISS relaxation of the perfect supercell, and band edges in the primitive cell, in our DFT code (190 atoms): 28 s on one H200.", "r²SCAN in our DFT code: both charges' relaxations, the points of both curves, and the searches for lower electronic states (190 atoms): 896 s on 32 vCPUs (Intel Xeon Platinum 8488C).", "r²SCAN relaxation of the perfect supercell, and band edges in the primitive cell, in our DFT code (190 atoms): 12 s on 32 vCPUs (AMD EPYC)."]}